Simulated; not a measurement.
{"formula": "Ni5Cu2Al", "space_group": "I4/mmm", "property": "relaxed structure and formation energy", "method": {"name": "r²SCAN", "program": "dft", "known_error": "On magnetic metals in our tests, it missed measured formation enthalpies by 0.08 eV per atom and volumes by 2% on average. Its competing phases and elements may have used any of our builds. Put on one zero, their energies agreed within 0.13 meV per atom in nine of ten, but about one magnetic run in fifty ended in another state."}, "notes": ["A learned potential took the relaxation's first steps, and DFT finished it. No distortion of lower symmetry was looked for, except any that an order of spins or orbitals brings, so the crystal may be unstable against one.", "The hull is built from a list of measured and predicted phases of these elements, in the same method. Most of those were relaxed by a learned potential and then loosely by DFT, which in a few left the potential's cell as it was.", "In our tests the cohesive energies of 22 transition metals missed by 0.4 eV per atom on average, and a compound carries its elements' errors in proportion.", "The states at the Fermi level are averaged over about 0.1 eV.", "A label such as Ni1 counts that element's sites, in the structure's order.", "The formation energy is relative to ferromagnetic fcc Ni, fcc Cu and fcc Al.", "Our list of phases has no other structure of this formula, so none was compared.", "r²SCAN can give a metal moments that are too large, or that the real one lacks, and can choose the wrong order."], "caution": "Some of these results are doubtful; see the notes after them.", "structure": {"cell": {"a": 3.566, "c": 13.772}, "sites": [["Ni", "2a", 0, 0, 0], ["Ni", "8g", 0, 0.5, 0.1239], ["Cu", "4e", 0, 0, 0.2496], ["Al", "2b", 0, 0, 0.5]], "relaxed_in": "r²SCAN", "before_relaxation": {"source": "a calculated one from the Alexandria database", "space_group": "I4/mmm", "cell": {"a": 3.606, "c": 13.941}, "sites": [["Ni", "2a", 0, 0, 0], ["Ni", "8g", 0, 0.5, 0.1236], ["Cu", "4e", 0, 0, 0.25], ["Al", "2b", 0, 0, 0.5]]}}, "values": {"formation_energy_eV_per_atom": -0.179, "energy_above_hull_meV_per_atom": 33, "cohesive_energy_eV_per_atom": 4.51, "band_gap_eV": 0.0, "states_at_fermi_level_per_eV_per_atom": 0.56, "unenhanced_sommerfeld_coefficient_mJ_per_K2_per_mol_of_atoms": 1.31, "density_g_per_cm3": 8.49, "volume_Å3_per_atom": 10.95, "magnetic_order": "ferromagnetic", "kind_of_order_is_decided_in_this_method": false, "net_moment_μB_per_formula_unit": 1.73, "dimensions_of_bonding": 3, "is_polar": false, "nearest_neighbours_Å": {"Ni–Al": 2.47, "Ni–Ni": 2.47, "Ni–Cu": 2.49}, "neighbours": {"Ni1": "8 Ni at 2.47 Å and 4 Al at 2.52 Å [cuboctahedron]", "Ni2": "6 Ni (2 at 2.47 and 4 at 2.52 Å), 2 Al at 2.47 Å and 4 Cu at 2.49 Å [cuboctahedron]", "Cu": "8 Ni at 2.49 Å and 4 Cu at 2.52 Å [cuboctahedron]", "Al": "12 Ni (8 at 2.47 and 4 at 2.52 Å) [cuboctahedron]"}, "shortest_distances_of_other_pairs_Å": {"Cu–Al": 3.45, "Al–Al": 3.57}, "lowest_mixture_of_other_formulas": [{"formula": "Ni3Al", "space_group": "Pm-3m", "share_of_atoms": 0.5, "formation_energy_eV_per_atom": -0.424, "structure_is_from": "the Materials Project"}, {"formula": "Cu", "share_of_atoms": 0.25}, {"formula": "Ni", "share_of_atoms": 0.25}], "energy_above_that_mixture_meV_per_atom": 33}, "notes_on_the_results": {"notes": ["The relaxed crystal is itself among the listed phases, one from Alexandria.", "The magnetic order is undecided, since the lowest states are too close to rank with confidence."]}, "run_times": {"relaxation_and_ground_state": ["The learned potential PET-OMat, first guess at the structure, which DFT may not use (8 atoms): 15 s on 4 vCPUs (Intel Xeon).", "r²SCAN single point, 14 runs: from 5 s (8 atoms, 512 k-points, light settings) to 38 s (8 atoms, 512 k-points, spin-polarised, light settings) on 4 vCPUs (AMD EPYC), summing to 4.4 min.", "r²SCAN single point, 4 runs (spin-polarised): from 13 s (16 atoms, 512 k-points) to 45 s (32 atoms, 128 k-points, light settings) on 16 vCPUs (AMD EPYC), summing to 1.8 min.", "r²SCAN relaxation, 2 runs (512 k-points, spin-polarised): 11 s (8 atoms, 5 steps) and 22 s (16 atoms, 6 steps) on 16 vCPUs (AMD EPYC).", "r²SCAN single point, 3 runs (16 atoms, 256 k-points, spin-polarised, light settings): 59 s to 4.3 min each on 16 vCPUs (AMD EPYC), summing to 7.5 min.", "r²SCAN single point with band energies (8 atoms, 1,024 k-points, bands at 223 k-points, spin-polarised): 14 s on 16 vCPUs (AMD EPYC).", "Together these used 3.0 vCPU-hours."]}}